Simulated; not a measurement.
{"formula": "Ba2In", "space_group": "Pnma", "property": "Bader charges", "method": {"name": "r²SCAN, with Bader's analysis of the density", "program": "our DFT code", "known_error": "In our tests on over 100 crystals, our DFT code's and VASP's mean charges of an element differed by 0.01 e in the median, and by about 0.3 e at most, in perchlorates, where our DFT code's match a calculation with all the electrons."}, "notes": ["A Bader charge is not an oxidation state: in a salt it's usually smaller, and in an alloy it also counts how the atoms share the space.", "Our own script averages the atoms' charges, and gives any maximum of the density on a bond between two like atoms of a non-metal or metalloid to those atoms.", "Electrons between the atoms, as in an electride, count as an atom's unless the density has a maximum there."], "caution": "The crystal's structure or ground state is in some doubt; see the notes after the results.", "values": {"mean_charges_e": {"Ba": 0.98, "In": -1.96}, "mean_basin_volumes_Å3": {"Ba": 36.2, "In": 61.6}}, "structure": {"cell": {"a": 8.241, "b": 5.926, "c": 10.975}, "sites": [["Ba", "4c", 0.0199, 0.25, 0.19], ["Ba", "4c", 0.1731, 0.25, 0.5752], ["In", "4c", 0.236, 0.25, 0.8955]], "relaxed_in": "r²SCAN", "starting_structure": "a calculated one from the Materials Project"}, "ground_state": {"method": "r²SCAN", "program": "our DFT code", "energy_above_hull_meV_per_atom": 10, "magnetic_order": "ferromagnetic", "kind_of_order_is_decided_in_this_method": false}, "notes_on_the_results": {"notes": ["The remaining notes are on the crystal's structure and ground state.", "Learned potentials relaxed some other structures of this formula and put them higher, and DFT didn't calculate them, so one may still be lower.", "The magnetic order is undecided, since the lowest states are too close to rank with confidence. DFT often gives a metal weak moments that the real one lacks, so this one's may not be real."]}, "run_times": {"this_property": ["Our DFT code, r²SCAN single point with Bader charges (12 atoms, 168 k-points, spin-polarised): 50 s on 16 vCPUs (AMD EPYC)."]}}